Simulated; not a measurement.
{"formula": "YRhGe2", "space_group": "Immm", "property": "plasma frequency and Fermi velocity", "method": {"name": "r²SCAN", "program": "The DFT code and BoltzTraP2 26.3.1", "known_error": "In our tests on 28 metals, its plasma frequencies missed the measured ones by 13% in the median and were mostly too high, most of all in the magnets Fe and FeSn, at 1.7 and 2.6 times the measured."}, "notes": ["BoltzTraP2 interpolated the bands from 903 irreducible k-points. The sums over the Fermi surface are at 300 K, without spin–orbit coupling. The plasma frequency is Drude's, unscreened. All electrons are taken to have one mean free path λ, which isn't calculated. Correlations that make electrons heavier are left out."], "caution": "The crystal's structure or ground state is in some doubt; see the notes after the results.", "values": {"plasma_frequency_eV": 3.21, "rms_fermi_velocity_1e5_m_per_s": 5.5, "resistivity_times_mean_free_path_1e-16_ohm_m2": 27.1, "lowest_plasma_frequency_eV": 1.89, "highest_plasma_frequency_eV": 4.8, "resistivity_times_mean_free_path_along_best_axis_1e-16_ohm_m2": 12.7, "resistivity_times_mean_free_path_along_worst_axis_1e-16_ohm_m2": 69.8}, "structure": {"cell": {"a": 4.271, "b": 8.854, "c": 15.916}, "sites": [["Y", "4g", 0, 0.2364, 0], ["Y", "4i", 0, 0, 0.206], ["Rh", "8l", 0, 0.2481, 0.3534], ["Ge", "4i", 0, 0, 0.4214], ["Ge", "4j", 0.5, 0, 0.0773], ["Ge", "8l", 0, 0.3464, 0.1983]], "relaxed_in": "r²SCAN", "starting_structure": "a calculated one from the Open Quantum Materials Database"}, "ground_state": {"method": "r²SCAN", "program": "dft", "energy_above_hull_meV_per_atom": 0, "magnetic_order": "none"}, "notes_on_the_results": {"notes": ["The plasma frequency is 4.80 eV along a, 2.10 along c and 1.89 along b, with a root mean square of 3.21. On their own k-mesh, these sums have 0.25 states per eV and atom at the Fermi level.", "The resistivity times λ is 12.7 × 10⁻¹⁶ Ω m² along a, 57.8 along c and 69.8 along b, with a harmonic mean of 27.1.", "The remaining notes are on the crystal's structure and ground state.", "Learned potentials relaxed some other structures of this formula and put them higher, and DFT didn't calculate them, so one may still be lower."]}, "run_times": {"this_property": ["r²SCAN single point with band energies, 7 runs (16 atoms, 160 k-points): from 12 s (bands at 60 k-points) to 72 s (bands at 903 k-points) on 16 vCPUs (AMD EPYC), summing to 4.0 min.", "BoltzTraP2, band interpolation and Boltzmann transport, 4 runs (16 atoms, 7 bands): from 4 s (60 irreducible k-points) to 7 s (903 irreducible k-points) on 4 vCPUs, summing to 21 s.", "Together these used 66 vCPU-minutes."]}}